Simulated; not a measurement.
{"formula": "K2Fe(PO4)2", "space_group": "P-3", "property": "relaxed structure and formation energy", "method": {"name": "r²SCAN+U (U = 2.5 eV on Fe)", "program": "dft", "known_error": "On oxides and halides with a U in our tests, it missed measured formation enthalpies by 0.03 eV per atom and volumes by 1% on average. Its competing phases and elements may have used any of our builds. Put on one zero, their energies agreed within 0.13 meV per atom in nine of ten, but about one magnetic run in fifty ended in another state."}, "notes": ["A learned potential took the relaxation's first steps, and DFT finished it. No distortion of lower symmetry was looked for, except any that an order of spins or orbitals brings, so the crystal may be unstable against one.", "The hull is built from a list of measured and predicted phases of these elements, in the same method. Most of those were relaxed by a learned potential and then loosely by DFT, which in a few left the potential's cell as it was.", "The energies of the metals with a U, and of O₂, F₂ and Cl₂, each have a shift that is fitted to measured formation enthalpies.", "A label such as O1 counts that element's sites, in the structure's order.", "The formation energy is relative to bcc K, Fe's fitted energy, black P (measured enthalpies usually start from red P or else from white P, which lies higher) and O₂'s fitted energy.", "Our list of phases has no other structure of this formula, so none was compared.", "Its gap is called direct or indirect in the zone of the magnetic cell, which is twice as large as the crystal's primitive cell and folds its bands.", "In our tests on oxides, the gap in r²SCAN with a U missed measured ones by 0.5 eV on average, and was about as often too wide as too narrow.", "r²SCAN+U can choose the wrong magnetic order, or give one to a crystal that really has none."], "caution": "Some of these results are doubtful; see the notes after them.", "values": {"formation_energy_eV_per_atom": -2.238, "energy_above_hull_meV_per_atom": 82, "band_gap_eV": 0.13, "gap_is_direct": false, "least_direct_gap_eV": 0.16, "density_g_per_cm3": 2.77, "volume_Å3_per_atom": 14.95, "magnetic_order": "antiferromagnetic", "kind_of_order_is_decided_in_this_method": false, "net_moment_μB_per_formula_unit": 0.0, "dimensions_of_bonding": 3, "is_polar": false, "nearest_neighbours_Å": {"P–O": 1.53, "Fe–O": 1.98, "K–O": 2.67}, "neighbours": {"K": "7 O (1 at 2.67, 3 at 2.78 and 3 at 2.90 Å) [3 more O at 3.59 Å]", "Fe": "6 O at 1.98 Å [FeO₆ octahedron]", "P": "4 O (1 at 1.53 and 3 at 1.54 Å)", "O1": "1 P at 1.53 Å and 4 K (1 at 2.67 and 3 at 2.90 Å)", "O2": "1 P at 1.54 Å, 1 Fe at 1.98 Å (P–O–Fe 141°) and 1 K at 2.78 Å"}, "shortest_distances_of_other_pairs_Å": {"K–K": 3.98}, "lowest_mixture_of_other_formulas": [{"formula": "K3Fe2(PO4)3", "space_group": "C2/c", "share_of_atoms": 0.577, "formation_energy_eV_per_atom": -2.378, "structure_is_from": "the Materials Project"}, {"formula": "KFeP2O7", "space_group": "P2_1/c", "share_of_atoms": 0.211, "formation_energy_eV_per_atom": -2.406, "structure_is_from": "the Materials Project"}, {"formula": "K5P3O10", "space_group": "C2/c", "share_of_atoms": 0.173, "formation_energy_eV_per_atom": -2.537, "structure_is_by_analogy": true}, {"formula": "O2", "share_of_atoms": 0.038}], "energy_above_that_mixture_meV_per_atom": 82}, "structure": {"cell": {"a": 5.022, "c": 8.898}, "sites": [["K", "2d", "1/3", "2/3", 0.3467], ["Fe", "1a", 0, 0, 0], ["P", "2d", "1/3", "2/3", 0.8189], ["O", "2d", "1/3", "2/3", 0.6467], ["O", "6g", 0.0734, 0.3498, 0.8702]], "relaxed_in": "r²SCAN+U (U = 2.5 eV on Fe)", "before_relaxation": {"source": "a calculated one, made by putting other elements into a structure from the Materials Project or the Crystallography Open Database and relaxing it with the learned potential PET-OMat", "space_group": "P-3", "cell": {"a": 5.152, "c": 8.932}, "sites": [["K", "2d", "1/3", "2/3", 0.3425], ["Fe", "1a", 0, 0, 0], ["P", "2d", "1/3", "2/3", 0.8151], ["O", "2d", "1/3", "2/3", 0.6421], ["O", "6g", 0.0866, 0.3522, 0.8678]]}}, "notes_on_the_results": {"notes": ["The lowest orders lie so close that the rougher and the final runs rank them differently, so the kind of order isn't decided.", "Through its 6 O, Fe shares corners with 6 P. Through its 4 O, P shares corners with 3 Fe. That count leaves out K.", "In its magnetic order, a distortion strains the crystal by up to 0.9% and shifts atoms by up to 0.07 Å, which is averaged out in the structure that is given. Before that averaging, Fe has 6 O (2 at 1.95, 2 at 1.96 and 2 at 2.02 Å).", "Occupations of the d shells' natural orbitals, out of 1 for each spin, with U = 2.5 eV on Fe: Fe, majority 0.99 × 4, 0.91 and minority 0.25, 0.23, 0.11, 0.09 × 2.", "The electrons with a U may settle in several states, and this is the lowest that a search found in this cell."]}, "run_times": {"relaxation_and_ground_state": ["The learned potential PET-OMat, first guess at the structure, which DFT may not use (13 atoms): 12 s on 4 vCPUs (AMD EPYC).", "r²SCAN+U single point, 7 runs (13 atoms): from 11 s (48 k-points, spin-polarised) to 67 s (60 k-points, spin-polarised) on 4 vCPUs (Intel Xeon), summing to 3.5 min.", "r²SCAN+U single point, 15 runs (spin-polarised): from 7 s (26 atoms, 98 k-points, light settings) to 3.7 min (52 atoms, 144 k-points) on 16 vCPUs, summing to 11 min.", "r²SCAN+U search for the lowest filling of the orbitals, 3 runs (spin-polarised, light settings): from 16 s (13 atoms, 18 k-points) to 48 s (26 atoms, 12 k-points) on 4 vCPUs (Intel Xeon), summing to 1.7 min.", "r²SCAN+U relaxation, 6 runs (spin-polarised): from 27 s (13 atoms, 243 k-points, 6 steps) to 5.0 min (52 atoms, 60 k-points, 15 steps) on 16 vCPUs (Intel Xeon), summing to 12 min.", "r²SCAN+U single point with band energies, 3 runs (26 atoms, 288 k-points, spin-polarised): from 98 s (bands at 15 k-points) to 2.9 min (bands at 197 k-points) on 16 vCPUs (Intel Xeon), summing to 6.3 min.", "Together these used 8.2 vCPU-hours."]}}